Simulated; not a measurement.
{"title": "Diffusion of Li through NiSi, by Si vacancies", "series": ["Guests in NiSi, on the Si site", "Li in silicides, on a non-metal's site"], "method": "Plane-wave PAW DFT in our DFT code, in a neutral periodic cell of the ideal crystal, of fixed size, at 0 K, with no zero-point energy or spin–orbit coupling. The learned potential PET-MAD-S 1.6 proposed starting structures, and gives none of the values. r²SCAN relaxed them with quicker settings: a 2×2×2 k-mesh, a smearing of 0.2 eV, coarser grids, larger cores for a host's late metals, and plane waves that fade out around 390 eV. r²SCAN's energies are single points at those structures, on a 6×6×6 mesh (interpolated from a coarser one) with that cutoff at 510 eV and a search for lower electronic and magnetic states, and are extrapolated from a smearing of 0.1 eV to none. PBEsol, RPBE and optB86b-vdW gave single points on the coarse mesh, with spin only where r²SCAN has moments and with those structures stretched to each one's own lattice, and take r²SCAN's correction for the mesh.", "search": "The potential found 20 forms and tried 87 paths between them. r²SCAN then made 16 relaxations, screened the saddles that could matter by single points, and made 14 climbing-image elastic bands, from bent starts. No saddle's vibrations were calculated. The search allows one vacancy, within 4.8 Å of the guest, and at most one host atom on a wrong site, so it leaves out clusters of vacancies. This is diffusion through the perfect lattice, while in a real film grain boundaries are often much faster.", "definitions": "The migration barrier is the highest saddle of the lowest path found on which the guest can travel without end, over the defect's lowest form. The pair has to travel as a whole, so the vacancy must also get round the guest, or leave it and come back. A binding energy is positive where the two attract. The activation energies are the highest saddle over the lone guest on its site, with and without the cost of making the vacancy, and hold at low temperature while few guests are paired. But where a vacancy costs less than the binding energy, most guests on these sites are paired in equilibrium, so the one with equilibrium vacancies counts from the pair, and equals the migration barrier. Clusters aren't allowed for. A guest that prefers another sort of site has to pay that difference too. A removed host atom goes to a reservoir at either of two limits. Each is where the host meets that pure element (face-centred cubic Ni; diamond-cubic Si) or, if that comes first, where the other element's vacancies cost nothing. Each method has its own limits, which are named as in r²SCAN. These are outer bounds, which ignore antisites, the host's other compounds and any that the guest would form. A relaxation volume is by how much the defect would swell the crystal at a fixed shape (which the bulk modulus also assumes), and directions are on the conventional cell's three axes.", "known_errors": "Against measurements, the main method's activation energies with equilibrium vacancies, taken at a pure element's chemical potential or midway between the two and not at these records' narrower limits, were 51% off on average (2.25 eV, and at worst 101% too high, for Mo in MoSi₂) for 10 cases in TiC, ZrC, NbC, NiAl, MoSi₂, TiSi₂, CoSi₂ and TiN, and 9 were too high. That misses our mark for the values. The other functionals erred alike. The cell's size and the search's limits explain a part. The rest, which wasn't tested, is probably that real samples are off stoichiometry, and diffuse by clusters of defects or along boundaries. So diffusion in a real film may be many decades faster. The barrier wasn't checked apart from the other terms. In tests, a final mesh 1.6 times as dense moved 9 barriers by 0.01 eV on average (0.4% of their size, and 0.03 eV at most), and 21 vacancies' formation energies by 0.03 eV on average (1.4% of their size, and 0.13 eV at most). Cells of twice the size moved 14 barriers by 0.09 eV on average (3.0% of their size, and 0.39 eV at most), and 12 vacancies' formation energies by 0.07 eV on average (2.3% of their size, and 0.29 eV at most). VASP in our DFT code's place moved 7 barriers by 0.01 eV on average (0.3% of their size, and 0.02 eV at most), and 4 vacancies' formation energies by 0.01 eV on average (0.3% of their size, and 0.02 eV at most). The search can miss a lower path or form. Of 53 routes that a test searched again, twice as hard and with other potentials, 4 ended with a saddle or a resting form over 0.1 eV lower, and 2 with one that much higher, by up to 23% of the barrier. Binding energies are less sure in proportion. The denser mesh moved 7 of them by 0.03 eV on average (9% of their size, and 0.06 eV at most), and the larger cells moved 10 by 0.04 eV (10%, and 0.14 eV at most).", "host": {"name": "NiSi", "structure": "MnP type", "space_group": "Pnma (62)", "r²SCAN lattice constants, Å": [5.113, 3.343, 5.57], "r²SCAN bulk modulus, GPa": 182, "supercell": "96 sites, at least 11.14 Å from their images", "formation energy, eV per atom": {"r²SCAN": -0.47, "PBEsol": -0.59, "RPBE": -0.46, "optB86b-vdW": -0.49}, "r²SCAN mean Bader charges, e": {"Ni": -0.53, "Si": 0.53}, "r²SCAN chemical potentials, in eV from the pure elements'": {"Ni-rich": {"Ni": 0.0, "Si": -0.95}, "Si-rich": {"Ni": -0.95, "Si": 0.0}}}, "values": {"migration barrier, eV": {"r²SCAN": 1.15, "PBEsol": 1.15, "RPBE": 1.06, "optB86b-vdW": 1.12}, "vacancy's formation energy, eV": {"against pure Si": {"r²SCAN": 1.65, "PBEsol": 2.08, "RPBE": 1.49, "optB86b-vdW": 1.74}, "Ni-rich": {"r²SCAN": 0.7, "PBEsol": 0.9, "RPBE": 0.56, "optB86b-vdW": 0.76}, "Si-rich": {"r²SCAN": 1.65, "PBEsol": 2.08, "RPBE": 1.49, "optB86b-vdW": 1.74}}, "activation energy with equilibrium vacancies, eV": {"Ni-rich": {"r²SCAN": 1.99, "PBEsol": 2.16, "RPBE": 1.78, "optB86b-vdW": 2.02}, "Si-rich": {"r²SCAN": 2.94, "PBEsol": 3.34, "RPBE": 2.71, "optB86b-vdW": 3.0}}, "binding energy of the lowest pair, eV": {"r²SCAN": -0.14, "PBEsol": -0.1, "RPBE": -0.16, "optB86b-vdW": -0.13}, "activation energy at a fixed concentration of vacancies, eV": {"r²SCAN": 1.29, "PBEsol": 1.26, "RPBE": 1.22, "optB86b-vdW": 1.26}, "r²SCAN binding energy of a pair 4.6 Å apart, eV": -0.14, "the path's highest hop that moves the guest": {"in which": "the guest moves 2.17 Å", "its top over the lowest pair, eV": {"r²SCAN": 0.36, "PBEsol": 0.39, "RPBE": 0.3, "optB86b-vdW": 0.39}}, "directions": "That barrier is for travel along [0 1 0] or any equivalent. A vacancy that goes further than 4.8 Å from the guest wasn't tried, and might open more directions at that barrier.", "migration barrier in all three dimensions (an upper bound), eV": {"r²SCAN": 1.51, "PBEsol": 1.63, "RPBE": 1.4, "optB86b-vdW": 1.52}, "agreement": "r²SCAN, PBEsol, RPBE and optB86b-vdW put the migration barrier from 1.06 to 1.15 eV, a spread of 8% of r²SCAN's value."}, "rates": {"about": "Each is log₁₀ of a rate in s⁻¹, as ν exp(−E/kT) with that functional's energy. ν is 5.5 THz, the frequency in a sine-shaped well of the limiting hop's r²SCAN height, length and mass. That leaves out the entropy and the number of equivalent hops, which can add two or more decades, and an error of 0.1 eV is 0.75 decades at 400 °C.", "one pair's passages over the highest saddle": {"100 °C": {"r²SCAN": -2.8, "PBEsol": -2.8, "RPBE": -1.6, "optB86b-vdW": -2.4}, "400 °C": {"r²SCAN": 4.1, "PBEsol": 4.1, "RPBE": 4.8, "optB86b-vdW": 4.3}, "800 °C": {"r²SCAN": 7.3, "PBEsol": 7.3, "RPBE": 7.7, "optB86b-vdW": 7.5}}}, "the lowest form, in r²SCAN": {"form": "The guest is on a site of Si, 0.28 Å from its centre. Empty site: Si (4.4 Å from the guest).", "guest's nearest atoms' distances, Å": {"Ni": [2.39, 2.43, 2.44, 2.5, 2.51, 2.62], "Si": [2.64, 2.71, 2.9, 2.93, 3.01]}, "guest's Bader charge, e": 0.84, "guest's Bader volume, Å³": 3.0, "guest's moment, μB": 0.0, "relaxation volume, Å³": -6.6, "atoms around the guest (x y z from it, Å)": "Ni 1.00 1.90 -1.06; Ni 1.14 -1.82 -1.14; Ni -1.71 -1.72 -0.32; Ni -1.74 0.07 1.80; Ni -1.67 1.85 -0.33; Ni 0.88 0.05 2.47; Si 1.79 -1.59 1.11; Si 1.73 1.73 1.16; Si 2.47 0.05 -1.52; Si -2.53 0.06 -1.49; Si -0.70 -1.63 -2.43; Si -0.74 1.77 -2.47; Ni 0.85 0.08 -3.08; Si 0.00 -3.21 0.21; Si -0.03 3.41 0.28; Si -0.72 -1.57 3.01"}, "the highest saddle, in r²SCAN": {"on a hop in which": "an atom of Si moves 2.45 Å", "that atom's nearest atoms' distances, Å": {"Ni": [2.14, 2.14, 2.56, 2.62, 2.77], "Si": [2.44, 2.7]}, "guest's nearest atoms' distances, Å": {"Ni": [2.35, 2.35, 2.38, 2.47, 2.49, 2.63], "Si": [2.64, 2.65, 2.9, 2.92]}, "guest's Bader charge, e": 0.84, "guest's Bader volume, Å³": 3.0, "guest's moment, μB": 0.0, "relaxation volume, Å³": -5.5, "atoms around the guest (x y z from it, Å)": "Ni 1.00 1.84 -1.07; Ni 0.99 -1.85 -1.06; Ni -1.74 0.09 1.62; Ni -1.66 -1.79 -0.35; Ni -1.67 1.82 -0.36; Ni 0.79 -0.02 2.50; Si 1.72 1.62 1.17; Si 1.69 -1.65 1.20; Si 2.46 -0.01 -1.54; Si -2.52 0.01 -1.48; Si -0.75 -1.70 -2.47; Si -0.74 1.71 -2.48; Ni 0.83 0.00 -3.07; Si -0.05 -3.32 0.32; Si -0.02 3.34 0.27; Si -0.71 1.71 2.95"}, "path": {"about": "Energies here are r²SCAN's with the quicker settings, over form A, which is the lowest with the final ones. These hops can be repeated without end, and each round advances the guest by 1.67 Å along [0 1 0] on average.", "forms": {"A": {"energy, eV": 0.0, "form": "The guest is on a site of Si, 0.28 Å from its centre. Empty site: Si (4.4 Å from the guest)."}, "B": {"energy, eV": 0.12, "form": "The guest is on a site of Si, 0.22 Å from its centre. Empty site: Si (4.7 Å from the guest)."}, "C": {"energy, eV": 0.23, "form": "The guest is on a site of Si, 0.19 Å from its centre. Empty site: Si (3.5 Å from the guest)."}, "D": {"energy, eV": 0.23, "form": "The guest is on a site of Si, 0.28 Å from its centre. Empty site: Si (2.4 Å from the guest)."}}, "hops": [{"from": "B", "to": "C", "in which": "an atom of Si moves 2.45 Å", "top, eV": 1.16}, {"from": "C", "to": "D", "in which": "an atom of Si moves 2.99 Å", "top, eV": 1.09}, {"from": "D", "to": "D", "in which": "the guest moves 2.17 Å", "top, eV": 0.36}, {"from": "D", "to": "C", "in which": "an atom of Si moves 2.99 Å", "top, eV": 1.09}, {"from": "C", "to": "B", "in which": "an atom of Si moves 2.45 Å", "top, eV": 1.16}]}, "run_times": ["r²SCAN relaxation of the perfect supercell, in our DFT code (96 atoms): 26 s on 16 vCPUs (AMD EPYC).", "r²SCAN single points at the full cutoff, on the fine mesh with a search for lower electronic states, and on the coarse mesh, in our DFT code, 13 runs (95 to 96 atoms): 748 to 1,571 s each on 16 vCPUs (AMD EPYC, Intel Xeon).", "single points in PBEsol, RPBE, optB86b-vdW, in our DFT code, 4 runs (95 to 96 atoms): 66 to 1,021 s each on 8 vCPUs (AMD EPYC, Intel Xeon).", "relaxations of a reference crystal or molecule in each functional, in our DFT code, 8 runs (1 to 8 atoms): 4 to 66 s each on 8 vCPUs (AMD EPYC).", "a search for forms and paths with the learned potential PET-MAD-S 1.6, which only proposes structures (95 atoms): 1,526 s on 8 vCPUs (AMD EPYC).", "a stretch of the search for the lowest path, which is many r²SCAN relaxations and elastic bands, in our DFT code (95 atoms): 2,149 s on 16 vCPUs (AMD EPYC).", "a search for single sites' forms with the learned potential PET-MAD-S 1.6, which only proposes structures, 2 runs (95 to 96 atoms): 161 to 268 s each on 4 vCPUs (AMD EPYC, Intel Xeon).", "r²SCAN relaxations of one site, in our DFT code, 2 runs (95 to 96 atoms): 46 to 129 s each on 8 vCPUs (AMD EPYC)."]}